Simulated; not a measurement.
{"formula": "NaH", "space_group": "Pm-3m", "property": "Bader charges", "method": {"name": "r²SCAN, with Bader's analysis of the density", "program": "our DFT code", "known_error": "In our tests on over 100 crystals, our DFT code's and VASP's mean charges of an element differed by 0.01 e in the median, and by about 0.3 e at most, in perchlorates, where our DFT code's match a calculation with all the electrons."}, "notes": ["A Bader charge is not an oxidation state: in a salt it's usually smaller, and in an alloy it also counts how the atoms share the space.", "Our own script averages the atoms' charges, and gives any maximum of the density on a bond between two like atoms of a non-metal or metalloid to those atoms.", "The remaining notes are on the crystal's structure and ground state.", "The gap in r²SCAN is typically 20 to 30% too narrow, by our tests."], "structure": {"cell": {"a": 2.933}, "sites": [["Na", "1a", 0, 0, 0], ["H", "1b", 0.5, 0.5, 0.5]], "relaxed_in": "r²SCAN", "starting_structure": "a calculated one from the Open Quantum Materials Database"}, "values": {"mean_charges_e": {"Na": 0.84, "H": -0.84}, "mean_basin_volumes_Å3": {"Na": 9.5, "H": 15.7}}, "ground_state": {"method": "r²SCAN", "program": "our DFT code", "energy_above_hull_meV_per_atom": 156, "magnetic_order": "none"}, "notes_on_the_results": {"notes": ["The remaining notes are on the crystal's structure and ground state.", "The crystal lies 156 meV per atom above another structure of this formula, a measured one (COD 9008680) in space group Fm-3m."]}, "run_times": {"this_property": ["Our DFT code, r²SCAN single point with Bader charges (2 atoms, 1,458 k-points): 2 s on 4 vCPUs (Intel Xeon)."]}}